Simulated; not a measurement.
{"formula": "CaY2Au3", "space_group": "P4/mmm", "property": "Bader charges", "method": {"name": "r²SCAN, with Bader's analysis of the density", "program": "our DFT code", "known_error": "In our tests on over 100 crystals, our DFT code's and VASP's mean charges of an element differed by 0.01 e in the median, and by about 0.3 e at most, in perchlorates, where our DFT code's match a calculation with all the electrons."}, "notes": ["Sites are numbered by element in the order of the structure's list, and are given only where an element's atoms differ by 0.05 e or more.", "A Bader charge is not an oxidation state: in a salt it's usually smaller, and in an alloy it also counts how the atoms share the space.", "Our own script averages the atoms' charges, and gives any maximum of the density on a bond between two like atoms of a non-metal or metalloid to those atoms.", "Electrons between the atoms, as in an electride, count as an atom's unless the density has a maximum there.", "The values leave out spin–orbit coupling."], "values": {"mean_charges_e": {"Ca": 1.39, "Y": 1.74, "Au": -1.63}, "charges_of_unlike_sites_e": {"Au1": -1.67, "Au2": -1.61}, "mean_basin_volumes_Å3": {"Ca": 14.3, "Y": 15.3, "Au": 31.6}}, "structure": {"cell": {"a": 3.583, "c": 10.879}, "sites": [["Ca", "1a", 0, 0, 0], ["Y", "2g", 0, 0, 0.3329], ["Au", "1d", 0.5, 0.5, 0.5], ["Au", "2h", 0.5, 0.5, 0.1815]], "relaxed_in": "r²SCAN", "starting_structure": "a calculated one from the Alexandria database"}, "ground_state": {"method": "r²SCAN", "program": "our DFT code", "energy_above_hull_meV_per_atom": 33, "magnetic_order": "none"}, "run_times": {"this_property": ["Our DFT code, r²SCAN single point with Bader charges (6 atoms, 588 k-points): 13 s on 4 vCPUs (AMD EPYC)."]}}